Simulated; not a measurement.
{"formula": "AuSe", "space_group": "C2/c", "property": "optical response and colour of a metal", "method": {"name": "r²SCAN", "program": "dft", "known_error": "In our tests on 21 metals, its reflectance near 633 nm missed the measured one by 4 percentage points in the median, but by 19 to 28 in copper, TiN and AuAl₂, and in an earlier test by 38 in VN."}, "notes": ["The spectrum is that of independent particles, without local fields or spin–orbit coupling. The free electrons' damping isn't calculated, but taken as 0.1 eV. The transitions between bands are smeared by 0.1 eV, and their lifetimes, which would smooth peaks and dips, are left out.", "The lowest plasmon is taken as the first energy at which ε₁ rises through zero with an ε₂ under 2, or under 5 if that zero is sharp. The strongest peak of energy loss can lie far higher. Over 8 eV ε₁ often grazes zero, so the plasmon can be many eV wide, and another zero could have counted. Its energy hasn't been tested against measurement."], "caution": "Some of these results are doubtful; see the notes after them.", "values": {"unscreened_plasma_energy_of_free_electrons_eV": 4.88, "least_unscreened_plasma_energy_over_polarisations_eV": 2.01, "polarisation_of_plasmon_and_onset": "in the direction in which the crystal conducts best", "lowest_plasmon_eV": 11.72, "interband_onset_eV": null, "reflectance_percent": {"450 nm": 42, "550 nm": 46, "633 nm": 52, "650 nm": 53}, "permittivity_at_633_nm": {"ε1": 4.1, "ε2": 8.0}, "interband_ε2": {"0.5 eV": 36, "0.75 eV": 9.2, "1 eV": 4.5, "1.25 eV": 3.2, "1.5 eV": 3.3, "2 eV": 8.0, "3 eV": 7.2, "5 eV": 11}, "colour_CIELAB": {"L*": 74, "a*": 1, "b*": 6, "C*": 6}, "sunlight_absorbed_by_an_opaque_piece_percent": 51, "daylight_through_a_10_nm_film_percent": 38, "width_of_hyperbolic_range_eV": 1.78, "absorption_of_a_small_sphere_in_water_um2_per_um3": {"400 to 700 nm": 17, "700 to 1350 nm": 1.8}, "mean_interband_ε2_from_800_to_2500_nm": 8.2}, "structure": {"cell": {"a": 6.171, "b": 4.764, "c": 6.597, "beta": 109.6}, "sites": [["Au", "4c", 0.25, 0.25, 0], ["Se", "4e", 0, 0.1017, 0.25]], "relaxed_in": "r²SCAN", "starting_structure": "a calculated one from the Alexandria database"}, "ground_state": {"method": "r²SCAN", "program": "dft", "energy_above_hull_meV_per_atom": 33, "magnetic_order": "none"}, "notes_on_the_results": {"notes": ["A reflectance is a flat surface's at normal incidence, and the colour is that of its mirror reflection in daylight. They and ε are means over polarisations. The film is free-standing, and the sunlight is AM1.5G. The sphere is far smaller than the wavelength, and a value for a range is a mean over photon energy.", "The crystal is so anisotropic that the film is calculated from the whole tensor of ε, and not from its mean. The film's value is the daylight that passes through flat grains which are much wider than the wavelength, averaged over all their orientations, for unpolarised light that falls face on. A single crystal 10 nm thick would pass 29 to 45%, depending on its orientation. A film whose grains are far smaller than its thickness would pass 39%, by Bruggeman's effective medium. We haven't tested either model of the grains against a measured film, and grains of a size between them can give a value outside both.", "The free electrons' plasma energy is 4.88 eV (7.9 at 32° from c, 2.2 at 52° from a and 2.0 along b). The plasmon is given for light polarised in the direction in which the crystal conducts best. That polarisation's ε₁ first rises through zero at 4.39 eV, but with an ε₂ of 4.8 that is too damped to count as a plasmon. With such a loss a zero counts only if its width is under a fifth of its energy, and this one's width is 2.48 eV. The lowest zero that is sharp, or has little loss, is the plasmon at 11.72 eV.", "Up to 8 eV, the mean ε₂ of the transitions between bands has local peaks of 9.8 at 2.6 eV and 11 at 5.0 eV. For light polarised in the direction in which the crystal conducts best, the ε₂ of the transitions between bands is already over 1 at 0.3 eV, the lowest energy that is looked at, so no onset is given. A clear window, in which it stays under 1 just above the plasmon, is looked for only where the plasmon lies under 5 eV.", "At 633 nm, by axis, ε is −12 + 5.6i at 31° from a, 11 + 8.4i along b and 13 + 10i at 50° from c. Depending on the polarisation, the reflectance runs from 36 to 80%, a contrast of 44 points.", "Between 0.5 and 5 eV, a small sphere of it in water absorbs with its most prominent peak at 3.40 eV, where its cross-section for each volume is 34 μm² per μm³ and ε is −2.7 + 5.3i for the polarisation that absorbs most. By 5 eV that cross-section has risen further, to 42. The sphere's plasmon needs ε₁ near −3.5 and a small ε₂.", "From 0.71 eV to 2.49 eV the crystal is hyperbolic: ε₁ is negative for one polarisation and positive for another, and in both larger in size than ε₂. The loss matters least at 1.32 eV, where ε is −41 + 6.2i at 35° from a and 12 + 2.7i at 55° from c. Its lower end is set by the positive ε₁, and just beyond it ε is 2.9 + 3.0i at 53° from a. Its upper end is set by the positive ε₁, and just beyond it ε is 12 + 12i at 51° from c.", "r²SCAN puts the filled d bands of Au too high, so any transitions from them begin too low, in a true metal by some tenths of an eV. Its free electrons move almost only along one direction. Such a metal often opens a gap by a Peierls distortion, which needs a larger cell or less symmetry than the relaxation allows.", "The remaining notes are on the crystal's structure and ground state.", "The crystal lies 33 meV per atom above another structure of this formula, a measured one (COD 1510294) in space group C2/m."]}, "run_times": {"this_property": ["r²SCAN single point with independent-particle optics (4 atoms, 720 k-points, 63 bands, k·p interpolation between the k-points): 89 s on 4 vCPUs (Intel Xeon)."]}}